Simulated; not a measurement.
{"formula": "C14H6Br4F4I2N6", "space_group": "P-1", "property": "relaxed structure and formation energy", "method": {"name": "r²SCAN+rVV10", "program": "dft", "known_error": "On molecular and organic crystals with hydrogen in our tests, none with a Hubbard U, it put 14 formation energies 0.1 eV per atom below their measured enthalpies, and made volumes 5% too small, on average. Its competing phases and elements may have used any of our builds. Put on one zero, their energies agreed within 0.13 meV per atom in nine of ten, but about one magnetic run in fifty ended in another state."}, "notes": ["The values with spin–orbit coupling rest on a further run, with no atom moved. All the others leave it out.", "The hull is built from a list of measured and predicted phases of these elements, in the same method. Most of those were relaxed by a learned potential and then loosely by DFT, which in a few left the potential's cell as it was.", "The cohesive energy is relative to free atoms, and not to free molecules.", "An organic compound can lie far above the hull and still keep, since its bonds change only over high barriers.", "The groups are judged by their atoms' distances, and leave out bonds to metals.", "A label such as C1 counts that element's sites, in the structure's order.", "Our list of phases has no other structure of this formula, so none was compared.", "In a crystal of molecules, the gap in r²SCAN+rVV10 was typically 35 to 45% narrower than by G₀W₀ in our tests."], "structure": {"cell": {"a": 5.589, "b": 9.657, "c": 10.264, "alpha": 100.32, "beta": 103.22, "gamma": 94.06}, "sites": [["C", "2i", 0.0658, 0.1393, 0.4991], ["C", "2i", 0.0717, 0.2412, 0.0126], ["C", "2i", 0.079, 0.4191, 0.1895], ["C", "2i", 0.1556, 0.7287, 0.0564], ["C", "2i", 0.1577, 0.5489, 0.876], ["C", "2i", 0.1692, 0.9226, 0.5741], ["C", "2i", 0.2317, 0.0634, 0.5712], ["H", "2i", 0.2036, 0.3948, 0.7227], ["H", "2i", 0.2481, 0.7885, 0.1574], ["H", "2i", 0.4369, 0.4235, 0.8758], ["N", "2i", 0.1884, 0.3167, 0.135], ["N", "2i", 0.2672, 0.6245, 0.0013], ["N", "2i", 0.274, 0.4466, 0.8197], ["I", "2i", 0.4155, 0.8126, 0.6901], ["Br", "2i", 0.227, 0.0944, 0.9285], ["Br", "2i", 0.2488, 0.5349, 0.3599], ["F", "2i", 0.1392, 0.2748, 0.5019], ["F", "2i", 0.4553, 0.1305, 0.6388]], "relaxed_in": "r²SCAN+rVV10", "before_relaxation": {"source": "a measured one from the Crystallography Open Database", "space_group": "P-1", "cell": {"a": 5.643, "b": 9.77, "c": 10.401, "alpha": 100.82, "beta": 103.74, "gamma": 93.75}, "sites": [["C", "2i", 0.0662, 0.1369, 0.4996], ["C", "2i", 0.0711, 0.2402, 0.0126], ["C", "2i", 0.08, 0.417, 0.1889], ["C", "2i", 0.1537, 0.7283, 0.0557], ["C", "2i", 0.1549, 0.5503, 0.8764], ["C", "2i", 0.1666, 0.9231, 0.574], ["C", "2i", 0.2295, 0.0623, 0.5714], ["H", "2i", 0.202, 0.401, 0.733], ["H", "2i", 0.2309, 0.7821, 0.1437], ["H", "2i", 0.414, 0.43, 0.877], ["N", "2i", 0.1893, 0.3147, 0.1356], ["N", "2i", 0.2648, 0.6243, 0.0012], ["N", "2i", 0.267, 0.4471, 0.8204], ["I", "2i", 0.4108, 0.8138, 0.6889], ["Br", "2i", 0.2248, 0.0949, 0.9306], ["Br", "2i", 0.2484, 0.5297, 0.3589], ["F", "2i", 0.1394, 0.2714, 0.503], ["F", "2i", 0.4532, 0.1278, 0.6407]]}}, "values": {"formation_energy_eV_per_atom": -0.157, "energy_above_hull_meV_per_atom": 291, "cohesive_energy_eV_per_atom": 4.69, "band_gap_eV": 2.54, "gap_is_direct": false, "least_direct_gap_eV": 2.66, "density_g_per_cm3": 2.86, "volume_Å3_per_atom": 14.64, "magnetic_order": "none", "formation_energy_with_spin_orbit_eV_per_atom": -0.155, "band_gap_with_spin_orbit_eV": 2.54, "least_direct_gap_with_spin_orbit_eV": 2.66, "covalent_groups_of_non_metals_per_formula_unit": {"C6F4I2": 1, "C4H3Br2N3": 2}, "dimensions_of_bonding": 0, "is_polar": false, "nearest_neighbours_Å": {"H–N": 1.01, "C–H": 1.08, "C–N": 1.31, "C–F": 1.34, "C–C": 1.38, "C–Br": 1.89, "C–I": 2.09}, "neighbours": {"C1 and C7": "1 F at 1.34 Å and 2 C at 1.39 Å", "C2 and C3": "1 N at 1.31 to 1.33 Å, 1 C at 1.38 to 1.42 Å (N–C–C 121 to 123°) and 1 Br at 1.89 to 1.90 Å", "C4": "1 H at 1.08 Å, 1 N at 1.33 Å and 1 C at 1.38 Å (N–C–C 121°)", "C5": "2 N at 1.34 Å and 1 C at 1.42 Å", "C6": "2 C at 1.39 Å (117° apart) and 1 I at 2.09 Å", "H1": "1 N at 1.01 Å, facing 1 F at 2.29 Å (N–H···F 166°)", "H2": "1 C at 1.08 Å", "H3": "1 N at 1.02 Å, facing 1 N at 1.98 Å (N–H···N 174°)", "N1 and N2": "2 C at 1.31 to 1.34 Å (118 to 119° apart)", "N3": "2 H at 1.01 and 1.02 Å (121° apart) and 1 C at 1.34 Å", "I": "1 C at 2.09 Å", "Br1 and Br2": "1 C at 1.89 to 1.90 Å", "F1 and F2": "1 C at 1.34 Å"}, "lowest_mixture_of_other_formulas": [{"formula": "C", "share_of_atoms": 0.374}, {"formula": "NH4(HF)3F", "space_group": "R3c", "share_of_atoms": 0.159, "formation_energy_eV_per_atom": -1.365, "structure_is_from": "the Materials Project"}, {"formula": "NH4Br3", "space_group": "Pnma", "share_of_atoms": 0.148, "formation_energy_eV_per_atom": -0.467, "structure_is_by_analogy": true}, {"formula": "N2", "space_group": "P4_2/mnm", "share_of_atoms": 0.135, "formation_energy_eV_per_atom": -0.047, "structure_is_from": "the Materials Project"}, {"formula": "IBr", "space_group": "Cmcm", "share_of_atoms": 0.111, "formation_energy_eV_per_atom": -0.07, "structure_is_from": "the Materials Project"}, {"formula": "CF4", "space_group": "C2/c", "share_of_atoms": 0.073, "formation_energy_eV_per_atom": -2.036, "structure_is_from": "the Materials Project"}], "energy_above_that_mixture_meV_per_atom": 291}, "measured": ["Measured at 120 K: a = 5.643 Å, b = 9.770 Å, c = 10.401 Å, α = 100.82°, β = 103.74° and γ = 93.75° (Crystal Growth & Design, 2011; COD 4501219). The relaxed volume is 3.0% smaller. In the measured cell, the relaxed fractional coordinates put every atom but H within 0.05 Å of its measured place, and every H within 0.16 Å. A measured place of H is often rough, above all where it was found with X-rays, which hardly see H and put it too near the atom that it is bonded to.", "Measured: volume 15.10 Å³/atom (120 K, diffraction)."], "notes_on_the_results": {"notes": ["DFT reaches this structure both by itself and after a learned potential has taken the relaxation's first steps. No distortion of lower symmetry was looked for, except any that an order of spins or orbitals brings, so the crystal may be unstable against one.", "The strongest bonds, judged by their lengths, form separate C₆I₂F₄ and C₄H₃N₃Br₂ groups, and the shortest contact between those is H–N at 1.98 Å. That joins two of one kind of part, and not parts of different kinds. Between atoms other than H it is N–N at 2.99 Å.", "The formation energy is relative to graphite, H₂ molecules, N₂ molecules, solid I₂, solid Br₂ and F₂ molecules.", "No moments survive from a start with parallel spins.", "The band gap is indirect, from the zone-boundary point k = (0, 0.5, 0) to the zone-boundary point k = (−0.5, 0.5, 0.5). The least direct gap lies at a point near k = (0.33, −0.53, 0.09). Here k is in the reciprocal axes of the conventional cell."]}, "run_times": {"relaxation_and_ground_state": ["The learned potential PET-MAD, first guess at the structure, which DFT may not use (36 atoms): 14 s on 4 vCPUs (Intel Xeon).", "r²SCAN+rVV10 single point, 3 runs (36 atoms): from 8 s (16 k-points) to 17 s (20 k-points, spin-polarised) on 16 vCPUs (Intel Xeon), summing to 36 s.", "r²SCAN+rVV10 relaxation, 5 runs (36 atoms): from 15 s (20 k-points, 2 steps) to 33 s (84 k-points, 2 steps) on 16 vCPUs (Intel Xeon), summing to 1.9 min.", "r²SCAN+rVV10 single point with band energies, 2 runs (36 atoms, 20 k-points): 33 s (bands at 110 k-points) and 39 s (bands at 60 k-points) on 16 vCPUs (Intel Xeon).", "r²SCAN+rVV10+SOC single point with band energies (36 atoms, 16 k-points, bands at 14 k-points): 26 s on 16 vCPUs (Intel Xeon).", "Together these used 67 vCPU-minutes."]}}